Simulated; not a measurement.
{"formula": "La4Co7Ge6", "space_group": "Im-3m", "property": "a calculation that gave no result", "of": {"calculation": "magnetocrystalline anisotropy", "settings": {"functional": "r2SCAN", "self-consistent": false}}, "method": {"name": "magnetocrystalline anisotropy, for the crystal as relaxed in r²SCAN", "program": "dft"}, "notes": ["The remaining notes are on the crystal's structure and ground state.", "r²SCAN puts the magnetic metals Cr, Fe and Co too low in energy beside many of their compounds, so one that has been made can seem unstable, most of all where that element is among its competing phases.", "r²SCAN can give a metal moments that are too large, or that the real one lacks, and can choose the wrong order."], "caution": "The crystal's structure or ground state is in some doubt; see the notes after the results.", "structure": {"cell": {"a": 8.495}, "sites": [["La", "8c", 0.25, 0.25, 0.25], ["Co", "2a", 0, 0, 0], ["Co", "12d", 0.25, 0, 0.5], ["Ge", "12e", 0.3445, 0, 0]], "relaxed_in": "r²SCAN", "starting_structure": "a guess, made by putting other elements into a known structure and scaling its cell"}, "ground_state": {"method": "r²SCAN", "program": "dft", "energy_above_hull_meV_per_atom": 192, "magnetic_order": "ferrimagnetic", "kind_of_order_is_decided_in_this_method": false}, "notes_on_the_results": {"notes": ["The anisotropy is not settled, since the spins' response to spin–orbit coupling comes out unstable. An unstable response may be the method's fault, or the calculated collinear order may be no minimum.", "The remaining notes are on the crystal's structure and ground state.", "The magnetic order is undecided, since most of the net moment is that of Co spins, alone or in chains or layers, on which the other spins' couplings largely cancel, and no order was obtained that differs only in that these alternate.", "In its magnetic order, a distortion strains the crystal by up to 0.8% and shifts atoms by up to 0.02 Å, which is averaged out in the structure that is given."]}, "run_times": {"this_calculation": ["r²SCAN single point with force-theorem magnetic anisotropy, stopped by an error, 2 runs (34 atoms, 75 k-points, spin-polarised): 8.1 to 9.0 min each on 16 vCPUs (Intel Xeon).", "r²SCAN single point with force-theorem magnetic anisotropy, stopped by an error (34 atoms, 75 k-points, spin-polarised): 16 min on 32 vCPUs (Intel Xeon).", "Together these used 13 vCPU-hours."]}}